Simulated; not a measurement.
{"subject": "Diffusion of B as an interstitial along the coincidence interface of RuAl(110) with N-terminated TiN(111)", "series": ["Interstitials diffusing along the coincidence interface of RuAl(110) with N-terminated TiN(111), in which the moving element changes", "Diffusion of B as an interstitial along interfaces of RuAl (CsCl type), in which the liner or cap changes"], "method": "Plane-wave PAW r²SCAN, at a cutoff of 510 eV, with no spin–orbit coupling, zero-point energy, tunnelling or entropy. The periodic cell has 303 sites and one defect, 8.9 Å from its images. Its size is fixed, as are the atoms at its second interface, 12.1 Å away through the RuAl and 8.9 Å on the other side. The perfect crystal's cell has 128 sites, and meshes that are about as dense. A learned potential proposed the defect's forms and the hops between them, some of several atoms at once, from 4.5 Å into the RuAl, where heights are negative, to 1.0 Å beyond the interface. The guest wasn't tried on the sites of the TiN or inside that, where it may lie lower. An optimiser of ours then relaxed on r²SCAN's forces the forms that might be lowest, and the forms and saddles of the lowest routes, aiming at 0.03 eV/Å, on 3 k-points and with a Gaussian smearing of 0.25 eV. Those runs had no spin. For some lesser hop it found only a path that stays under the route's top, and no saddle. Hops in which atoms pass from site to site in a ring round the cell, or that take an antisite about half its width from the rest of the defect, were left out. Each relaxed hop was traced from end to end, in steps that move no atom by more than about 1 Å, so a short one may have no points but its ends and its top. No frequencies were calculated. Each energy is a single point on 18 k-points, with a search for lower electronic states, extrapolated from a smearing of 0.15 eV. There the program solves a few k-points and interpolates to the rest, and the search's trials take a coarser mesh. The other methods are such single points on r²SCAN's deciding structures, on 18 k-points, scaled to their own volume of RuAl: PBEsol (480 eV, lengths × 0.9975) and RPBE (480 eV, lengths × 1.0131). Lengths, charges and moments are r²SCAN's. A route is a chain of hops that carries B on without end, at least partly along the named direction, and its migration barrier is its highest point over that defect's lowest form. Each migration barrier counts from the lowest state in its own cell, so where the interface binds the mover it can have a higher one than the crystal and still carry more.", "known_errors": "In random cases without a gap, a second search, twice as hard and on another potential, changed the easiest direction's value by 0.03 eV on average (2% of the mean value), and by over 0.1 eV in 4 of 32, and the other direction's by 0.02 eV on average (1% of the mean value), and by over 0.1 eV in 3 of 32. In tests, mostly of metals' grain boundaries, a new search in a cell of about twice the area changed the easiest direction's value by 0.15 eV on average (8% of the mean value), and by over 0.1 eV in 7 of 12, and the other direction's by 0.13 eV on average (6% of the mean value), and by over 0.1 eV in 3 of 11. One ordered boundary or interface at 0 K isn't a real one, which is more disordered and has many routes.", "lab_check": "This sort missed its lab check, of activation energies along wires' interfaces. Differences between liners or caps were off by 0.39 eV, or 128% of their measured size. Real liners and caps are often amorphous, and ours are crystals.", "clean_interface": {"method": "r²SCAN", "surface_cells_of_wire_and_partner": [13, 21], "angle_between_their_shortest_lattice_vectors_deg": 11.3, "wire_strain_percent": 0, "partner_principal_strains_percent": [1.7, -1.2], "wire_thickness_A": 12.1, "partner_thickness_A": 8.9, "wire_atoms_in_a_full_layer": 26, "wire_atoms_added_at_the_interface": 0, "wires_outer_layers": [{"atoms": 26, "spacing_from_the_partners_first_layer_A": 1.68}], "pairs_across_the_interface": {"Al-N": {"shortest_A": 1.88, "within_2.3_A": {"pairs_per_nm2": 9.2, "mean_A": 2.01}}, "Al-Ti": {"shortest_A": 2.77, "within_3.37_A": {"pairs_per_nm2": 12.8, "mean_A": 3.13}}, "Ru-N": {"shortest_A": 1.94, "within_2.6_A": {"pairs_per_nm2": 14.1, "mean_A": 2.15}}, "Ru-Ti": {"shortest_A": 2.65, "within_3.67_A": {"pairs_per_nm2": 20.2, "mean_A": 3.22}}}, "work_of_separation_J_m2": 2.64, "work_of_parting_one_layer_within_the_wire_J_m2": 4.56, "found_by": "learned potentials' searches over translations and the number of the wire's formula units, with the lowest forms relaxed in r²SCAN. The orientation and termination were chosen, and the interface was kept sharp."}, "in_the_perfect_crystal": [{"defect": "B as an interstitial", "searched": {"PET-MAD": {"starts": 23, "forms": 2, "paths": 13}, "r²SCAN": {"forms": 1, "paths": 1, "further_tops_looked_at": 1}}, "forms": [{"form": "A", "B": {"neighbours_A": {"Al": [1.97, 1.97], "Ru": [2.04, 2.04, 2.04, 2.04]}, "next_atom_beyond_those_A": 3.35, "Voronoi_volume_A3": 8.2, "Bader_charge_e": -1.06}, "over_the_lowest_form_eV": {"r²SCAN": 0.0}}], "main_hops": [{"hop": 1, "between_forms": ["A", "A"], "atoms_that_move_A": [["B", 2.11]], "B_at_the_top": {"neighbours_A": {"Ru": [1.83, 2.1, 2.36, 2.37], "Al": [1.92, 2.43, 2.43]}, "next_atom_beyond_those_A": 2.8, "Voronoi_volume_A3": 9.4, "Bader_charge_e": -0.55}, "top_over_its_two_ends_eV": {"r²SCAN": [1.38, 1.38]}, "top_over_the_lowest_form_eV": {"r²SCAN": 1.38}}], "lowest_route_in_any_direction": {"hops_in_a_repeat": 2, "repeat_A": 2.98, "highest_hop": 1, "migration_barrier_eV": {"r²SCAN": 1.38, "PBEsol": 1.37, "RPBE": 1.3}}}], "at_the_interface": [{"defect": "B as an interstitial", "searched": {"PET-MAD": {"starts": 224, "forms": 110, "paths": 774}, "r²SCAN": {"forms": 13, "paths": 7, "further_tops_looked_at": 16}}, "forms": [{"form": "A", "B": {"height_A": 0.55, "neighbours_A": {"N": [1.54, 1.57, 1.57]}, "next_atom_beyond_those_A": 2.17, "Voronoi_volume_A3": 6.7, "Bader_charge_e": 1.62}, "over_the_lowest_form_eV": {"r²SCAN": 0.0}}, {"form": "B", "B": {"height_A": 0.55, "neighbours_A": {"N": [1.54, 1.57, 1.6]}, "next_atom_beyond_those_A": 2.11, "Voronoi_volume_A3": 6.7, "Bader_charge_e": 1.67}, "over_the_lowest_form_eV": {"r²SCAN": 0.16}}, {"form": "C", "B": {"height_A": 0.18, "neighbours_A": {"N": [1.49, 1.57]}, "next_atom_beyond_those_A": 2.03, "Voronoi_volume_A3": 7.2, "Bader_charge_e": 1.16}, "over_the_lowest_form_eV": {"r²SCAN": 0.7}}, {"form": "D", "B": {"height_A": 0.6, "neighbours_A": {"N": [1.55, 1.55, 1.56]}, "next_atom_beyond_those_A": 2.08, "Voronoi_volume_A3": 6.7, "Bader_charge_e": 1.68}, "over_the_lowest_form_eV": {"r²SCAN": 0.77}}, {"form": "E", "B": {"height_A": 0.64, "neighbours_A": {"N": [1.5, 1.53, 1.56]}, "next_atom_beyond_those_A": 2.15, "Voronoi_volume_A3": 6.4, "Bader_charge_e": 1.64}, "over_the_lowest_form_eV": {"r²SCAN": 1.25}}, {"form": "F", "B": {"height_A": 0.3, "neighbours_A": {"N": [1.47, 1.49]}, "next_atom_beyond_those_A": 2.18, "Voronoi_volume_A3": 7.3, "Bader_charge_e": 0.97}, "over_the_lowest_form_eV": {"r²SCAN": 1.37}}], "main_hops": [{"hop": 1, "between_forms": ["D", "C"], "atoms_that_move_A": [["B", 2.02]], "B_at_the_top": {"height_A": 0.27, "neighbours_A": {"N": [1.45, 1.61]}, "next_atom_beyond_those_A": 1.95, "Voronoi_volume_A3": 7.3, "Bader_charge_e": 1.23}, "top_over_its_two_ends_eV": {"r²SCAN": [0.51, 0.58]}, "top_over_the_lowest_form_eV": {"r²SCAN": 1.28}}, {"hop": 2, "between_forms": ["E", "F"], "atoms_that_move_A": [["B", 0.85]], "B_at_the_top": {"height_A": 0.47, "neighbours_A": {"N": [1.46, 1.47]}, "next_atom_beyond_those_A": 2.08, "Voronoi_volume_A3": 7.1, "Bader_charge_e": 1.26}, "top_over_its_two_ends_eV": {"r²SCAN": [0.28, 0.15]}, "top_over_the_lowest_form_eV": {"r²SCAN": 1.53}}, {"hop": 3, "between_forms": ["C", "E"], "atoms_that_move_A": [["B", 2.15]], "B_at_the_top": {"height_A": 0.49, "neighbours_A": {"N": [1.44, 1.45]}, "next_atom_beyond_those_A": 2.07, "Voronoi_volume_A3": 7.2, "Bader_charge_e": 1.34}, "top_over_its_two_ends_eV": {"r²SCAN": [1.02, 0.47]}, "top_over_the_lowest_form_eV": {"r²SCAN": 1.72}}, {"hop": 4, "between_forms": ["F", "B"], "atoms_that_move_A": [["B", 2.35]], "B_at_the_top": {"height_A": 0.41, "neighbours_A": {"N": [1.45, 1.51]}, "next_atom_beyond_those_A": 1.99, "Voronoi_volume_A3": 6.6, "Bader_charge_e": 1.18}, "top_over_its_two_ends_eV": {"r²SCAN": [0.45, 1.66]}, "top_over_the_lowest_form_eV": {"r²SCAN": 1.82}}], "lowest_route_along_[001]": {"hops_in_a_repeat": 8, "repeat_A": {"[001]": 2.98, "[1-10]": 8.44}, "highest_hop": 4, "migration_barrier_eV": {"r²SCAN": 1.82, "PBEsol": 1.99, "RPBE": 1.7}}, "lowest_route_along_[1-10]": {"hops_in_a_repeat": 8, "repeat_A": {"[001]": 2.98, "[1-10]": 8.44}, "highest_hop": 4, "migration_barrier_eV": {"r²SCAN": 1.82, "PBEsol": 1.99, "RPBE": 1.7}}}], "result": {"in the perfect crystal": {"migration_barrier_eV": {"r²SCAN": 1.38, "PBEsol": 1.37, "RPBE": 1.3}}, "along [001]": {"migration_barrier_eV": {"r²SCAN": 1.82, "PBEsol": 1.99, "RPBE": 1.7}}, "along [1-10]": {"migration_barrier_eV": {"r²SCAN": 1.82, "PBEsol": 1.99, "RPBE": 1.7}}, "segregation_energy_eV_negative_if_bound": {"r²SCAN": -0.81, "PBEsol": -1.23, "RPBE": -0.88}, "easiest_top_over_the_lowest_state_in_the_perfect_crystal_eV": {"r²SCAN": 1.01, "PBEsol": 0.76, "RPBE": 0.82}, "easiest_direction_less_the_perfect_crystal_eV": {"r²SCAN": 0.45, "PBEsol": 0.62, "RPBE": 0.41}, "agreement": "The methods agree on the sign. In r²SCAN, PBEsol and RPBE the migration barrier is higher along the interface. They span 0.21 eV, or 34% of the largest.", "with_the_segregation_energy_counted": {"about": "That difference plus the segregation energy is the change in the activation energy of the flux that this defect carries, while it's dilute and in equilibrium with the perfect crystal. A strongly bound one soon fills its sites, and then gains less. Another defect may carry more.", "easiest_direction_less_the_perfect_crystal_eV": {"r²SCAN": -0.37, "PBEsol": -0.61, "RPBE": -0.47}, "agreement": "The methods agree on the sign. In r²SCAN, PBEsol and RPBE that flux has a lower activation energy along the interface. They span 0.24 eV, or 39% of the largest."}, "log10_rates": {"about": "The common logarithm of (kT/h) exp(−E/kT), per second, with that migration barrier as E. The prefactor is assumed, and entropies and correlation are left out, so it may be off by a few powers of ten. It's for a defect that is already there.", "at_100_C": {"easiest direction": {"r²SCAN": -11.7, "PBEsol": -14.0, "RPBE": -10.1, "spread": 3.9}, "perfect crystal": {"r²SCAN": -5.7, "PBEsol": -5.6, "RPBE": -4.7, "spread": 1.0}}, "at_400_C": {"easiest direction": {"r²SCAN": -0.5, "PBEsol": -1.8, "RPBE": 0.4, "spread": 2.2}, "perfect crystal": {"r²SCAN": 2.8, "PBEsol": 2.9, "RPBE": 3.4, "spread": 0.6}}}}, "structures": {"of": "B as an interstitial, at the interface, relaxed in r²SCAN", "cell_A": [[-2.9827, 8.4365, 0.0], [-17.8964, -4.2182, 0.0], [0.0428, -0.6317, 20.9972]], "interface_at_z_A": 10.5, "symbols": "Ru Al Ru Al Ru Al Ru Al Ru Al Ru Al Ru Al Ru Al Ru Al Ru Al Ru Al Ru Al Ru Al Ti Ti Ti Ti Ti Ti Ti Ti Ti Ti Ti Ti Ti Ti Ti Ti Ti Ti Ti Ti Ti N N N N N N N N N N N N N N N N N N N N N Ru Al Ru Al Ru Al Ru Al Ru Al Ru Al Ru Al Ru Al Ru Al Ru Al Ru Al Ru Al Ru Al Ru Al Ru Al Ru Al Ru Al Ru Al Ru Al Ru Al Ru Al Ru Al Ru Al Ru Al Ru Al Ru Al Ru Al Ru Al Ru Al Ru Al Ru Al Ru Al Ru Al Ru Al Ru Al Ru Al Ru Al Ru Al Ru Al Ru Al Ru Al Ru Al Ru Al Ru Al Ru Al Ru Al Ru Al Ru Al Ru Al Ru Al Ru Al Ru Al Ru Al Ru Al Ru Al Ru Al Ru Al Ru Al Ru Al Ru Al Ru Al Ru Al Ru Al Ru Al Ru Al N N N N N N N N N N N N N N N N N N N N N Ti Ti Ti Ti Ti Ti Ti Ti Ti Ti Ti Ti Ti Ti Ti Ti Ti Ti Ti Ti Ti N N N N N N N N N N N N N N N N N N N N N Ti Ti Ti Ti Ti Ti Ti Ti Ti Ti Ti Ti Ti Ti Ti Ti Ti Ti Ti Ti Ti N N N N N N N N N N N N N N N N N N N N N B", "lowest_form_A": [[2.6, -5.1, 20.08], [4.07, -2.96, 20.23], [2.6, -0.89, 20.22], [7.05, -7.25, 20.27], [5.61, -5.18, 19.99], [7.02, -2.95, 20.13], [5.53, -0.87, 20.19], [10.07, -7.24, 20.22], [8.58, -5.18, 19.93], [9.94, -2.94, 20.15], [8.48, -0.85, 20.08], [10.05, 1.24, 20.07], [11.48, -5.02, 20.03], [12.95, -2.95, 20.23], [11.48, -0.91, 20.07], [12.98, 1.25, 20.24], [14.46, -5.02, 19.99], [15.9, -2.94, 20.19], [14.42, -0.83, 20.17], [15.91, 1.29, 20.24], [17.39, -5.05, 20.1], [18.9, -2.94, 20.0], [17.35, -0.87, 20.23], [1.04, -3.0, 20.2], [17.5, 3.38, 20.18], [4.07, -7.22, 20.16], [9.65, 1.23, 17.33], [9.64, -6.64, 17.4], [6.63, -6.01, 17.51], [14.61, 2.84, 17.38], [14.6, -4.99, 17.34], [11.64, -4.39, 17.37], [8.69, -3.79, 17.4], [5.67, -3.2, 17.34], [4.65, -8.25, 17.39], [19.56, -3.42, 17.26], [16.62, -2.8, 17.28], [13.67, -2.16, 17.41], [10.69, -1.56, 17.45], [7.67, -1.01, 17.46], [4.68, -0.43, 17.42], [3.65, -5.4, 17.45], [18.61, -0.58, 17.48], [15.66, 0.02, 17.44], [12.64, 0.64, 17.35], [2.67, -2.58, 17.34], [17.58, 2.24, 17.33], [12.95, -5.62, 18.62], [10.05, -4.92, 18.53], [7.0, -4.25, 18.61], [17.94, -3.88, 18.43], [14.98, -3.34, 18.5], [12.02, -2.62, 18.53], [9.03, -2.16, 18.51], [5.99, -1.6, 18.4], [4.98, -6.58, 18.49], [2.0, -6.07, 18.4], [16.96, -1.17, 18.32], [13.97, -0.44, 18.32], [10.95, 0.21, 18.43], [7.99, 0.69, 18.52], [8.03, -7.13, 18.57], [3.89, -3.72, 18.49], [0.98, -3.05, 18.32], [15.96, 1.76, 18.38], [12.97, 2.33, 18.62], [3.01, -0.92, 18.32], [3.0, -8.7, 18.33], [2.5, -2.35, 1.2], [4.01, -0.24, 1.31], [5.46, -6.58, 1.21], [6.97, -4.47, 1.24], [5.51, -2.38, 1.18], [7.02, -0.24, 1.24], [8.5, -6.55, 1.22], [9.95, -4.46, 1.26], [8.47, -2.38, 1.15], [9.96, -0.25, 1.2], [8.5, 1.9, 1.18], [12.97, -4.46, 1.27], [11.43, -2.38, 1.2], [12.9, -0.24, 1.27], [11.42, 1.88, 1.15], [15.91, -4.45, 1.27], [14.42, -2.35, 1.22], [15.88, -0.23, 1.34], [14.4, 1.88, 1.25], [18.85, -4.46, 1.25], [17.42, -2.32, 1.17], [18.94, -0.23, 1.26], [17.4, 1.87, 1.21], [0.97, -0.25, 1.3], [2.46, -6.57, 1.16], [4.0, -4.47, 1.24], [2.49, -0.24, 3.35], [6.98, -6.57, 3.32], [5.47, -4.46, 3.32], [6.98, -2.36, 3.31], [5.5, -0.24, 3.34], [9.99, -6.57, 3.32], [8.46, -4.46, 3.33], [9.94, -2.36, 3.32], [8.48, -0.25, 3.31], [9.96, 1.87, 3.32], [11.46, -4.46, 3.35], [12.94, -2.35, 3.34], [11.43, -0.24, 3.33], [12.9, 1.87, 3.33], [14.43, -4.46, 3.35], [15.92, -2.34, 3.34], [14.41, -0.24, 3.37], [15.91, 1.87, 3.34], [17.39, -4.45, 3.35], [18.87, -2.34, 3.3], [17.41, -0.24, 3.36], [1.0, -2.34, 3.33], [17.38, 3.99, 3.34], [3.95, -6.57, 3.3], [2.49, -4.46, 3.34], [3.99, -2.35, 3.31], [5.47, -6.57, 5.39], [6.97, -4.46, 5.44], [5.47, -2.35, 5.43], [6.98, -0.24, 5.45], [8.48, -6.57, 5.41], [9.96, -4.46, 5.44], [8.45, -2.35, 5.42], [9.94, -0.25, 5.45], [11.46, -6.57, 5.43], [12.96, -4.45, 5.47], [11.46, -2.34, 5.42], [12.92, -0.24, 5.46], [11.44, 1.87, 5.44], [15.9, -4.45, 5.47], [14.44, -2.34, 5.47], [15.92, -0.23, 5.47], [14.41, 1.88, 5.44], [18.86, -4.45, 5.46], [17.39, -2.34, 5.47], [18.88, -0.22, 5.47], [17.4, 1.88, 5.45], [0.98, -0.23, 5.44], [2.44, -6.56, 5.4], [3.96, -4.45, 5.44], [2.49, -2.34, 5.44], [4.01, -0.23, 5.45], [5.45, -4.45, 7.54], [6.92, -2.35, 7.51], [5.49, -0.24, 7.6], [10.0, -6.57, 7.5], [8.48, -4.46, 7.56], [9.98, -2.36, 7.44], [8.44, -0.27, 7.6], [9.95, 1.86, 7.53], [11.46, -4.46, 7.55], [12.96, -2.34, 7.52], [11.45, -0.24, 7.58], [12.9, 1.87, 7.52], [14.45, -4.47, 7.64], [15.91, -2.34, 7.59], [14.44, -0.2, 7.59], [15.92, 1.88, 7.53], [17.37, -4.48, 7.61], [18.85, -2.33, 7.54], [17.4, -0.2, 7.63], [0.99, -2.32, 7.54], [20.35, -4.46, 7.56], [3.9, -6.54, 7.38], [2.46, -4.4, 7.59], [3.97, -2.33, 7.54], [2.49, -0.22, 7.55], [7.0, -6.55, 7.42], [5.42, -2.34, 9.72], [6.99, -0.27, 9.76], [8.39, -6.61, 9.54], [9.99, -4.52, 9.57], [8.56, -2.35, 9.56], [10.0, -0.27, 9.6], [11.47, -6.61, 9.68], [12.92, -4.47, 9.56], [11.49, -2.39, 9.63], [12.96, -0.27, 9.57], [11.45, 1.8, 9.8], [15.86, -4.46, 9.72], [14.44, -2.31, 9.73], [15.97, -0.27, 9.64], [14.44, 1.81, 9.76], [18.83, -4.4, 9.56], [17.44, -2.36, 9.71], [18.9, -0.25, 9.64], [17.33, 1.97, 9.86], [0.95, -0.19, 9.52], [2.51, -6.54, 9.58], [3.95, -4.44, 9.56], [2.4, -2.24, 9.79], [3.92, -0.22, 9.62], [5.38, -6.55, 9.42], [6.96, -4.35, 9.51], [7.86, -7.06, 11.48], [5.27, -6.5, 11.44], [2.07, -5.87, 11.39], [12.94, -5.55, 11.17], [9.95, -4.96, 11.44], [7.01, -4.6, 11.45], [4.18, -3.76, 11.33], [18.93, 1.01, 11.18], [17.94, -3.92, 11.26], [14.98, -3.44, 11.36], [11.96, -2.8, 11.47], [8.94, -2.08, 11.48], [5.99, -1.35, 11.39], [3.05, -0.85, 11.33], [20.91, -4.55, 11.25], [16.89, -1.07, 11.29], [13.9, -0.62, 11.26], [10.93, 0.11, 11.28], [7.96, 0.66, 11.37], [15.86, 1.68, 11.26], [12.97, 2.39, 11.18], [6.35, 0.2, 12.52], [6.34, -7.74, 12.66], [3.42, -7.01, 12.33], [11.32, 1.76, 12.45], [11.33, -6.07, 12.42], [8.46, -5.44, 12.61], [5.29, -4.82, 12.62], [2.36, -4.26, 12.45], [16.3, 3.41, 12.38], [16.27, -4.46, 12.46], [13.28, -3.86, 12.44], [10.28, -3.23, 12.36], [7.27, -2.68, 12.21], [4.35, -2.04, 12.34], [1.4, -1.46, 12.28], [18.27, -2.22, 12.33], [15.23, -1.67, 12.34], [12.25, -1.06, 12.38], [9.28, -0.43, 12.5], [17.24, 0.55, 12.39], [14.28, 1.15, 12.42], [9.68, -6.6, 13.77], [6.68, -6.03, 13.82], [3.68, -5.42, 13.7], [14.61, -5.01, 13.68], [11.64, -4.4, 13.72], [8.66, -3.78, 13.75], [5.7, -3.17, 13.7], [2.69, -2.57, 13.64], [19.59, -3.38, 13.62], [16.6, -2.78, 13.65], [13.62, -2.19, 13.68], [10.64, -1.59, 13.71], [7.65, -0.99, 13.71], [4.7, -0.4, 13.76], [4.65, -8.24, 13.68], [18.59, -0.56, 13.64], [15.61, 0.01, 13.63], [12.63, 0.62, 13.65], [9.65, 1.24, 13.68], [17.6, 2.23, 13.6], [14.61, 2.82, 13.64], [8.0, 0.74, 14.95], [8.0, -7.13, 15.02], [5.0, -6.52, 14.98], [12.95, 2.31, 14.88], [12.99, -5.54, 14.91], [10.04, -4.93, 14.96], [7.02, -4.36, 14.98], [4.0, -3.73, 14.91], [3.03, -8.76, 14.8], [17.91, -3.96, 14.84], [14.94, -3.34, 14.88], [11.97, -2.72, 14.93], [8.98, -2.13, 14.93], [6.0, -1.52, 14.9], [3.02, -0.96, 14.92], [2.03, -5.93, 14.85], [16.94, -1.12, 14.86], [13.96, -0.51, 14.87], [10.98, 0.11, 14.9], [1.01, -3.11, 14.86], [15.9, 1.71, 14.86], [11.33, -6.05, 16.16], [8.33, -5.46, 16.21], [5.33, -4.89, 16.18], [16.27, -4.48, 16.1], [13.29, -3.85, 16.14], [10.32, -3.23, 16.16], [7.34, -2.66, 16.15], [4.35, -2.06, 16.12], [3.34, -7.07, 16.07], [18.25, -2.24, 16.05], [15.28, -1.64, 16.08], [12.3, -1.03, 16.11], [9.32, -0.45, 16.14], [6.36, 0.14, 16.16], [6.35, -7.66, 16.15], [2.34, -4.28, 16.1], [17.26, 0.56, 16.05], [14.29, 1.18, 16.08], [11.32, 1.78, 16.11], [1.34, -1.43, 16.06], [19.24, -5.07, 16.04], [6.72, -6.06, 11.05]], "top_of_the_easiest_route_A": [[2.6, -5.1, 20.08], [4.07, -2.96, 20.23], [2.6, -0.89, 20.22], [7.05, -7.25, 20.27], [5.61, -5.18, 19.99], [7.02, -2.95, 20.13], [5.53, -0.87, 20.19], [10.07, -7.24, 20.22], [8.58, -5.18, 19.93], [9.94, -2.94, 20.15], [8.48, -0.85, 20.08], [10.05, 1.24, 20.07], [11.48, -5.02, 20.03], [12.95, -2.95, 20.23], [11.48, -0.91, 20.07], [12.98, 1.25, 20.24], [14.46, -5.02, 19.99], [15.9, -2.94, 20.19], [14.42, -0.83, 20.17], [15.91, 1.29, 20.24], [17.39, -5.05, 20.1], [18.9, -2.94, 20.0], [17.35, -0.87, 20.23], [1.04, -3.0, 20.2], [17.5, 3.38, 20.18], [4.07, -7.22, 20.16], [9.65, 1.23, 17.33], [9.64, -6.64, 17.4], [6.63, -6.01, 17.51], [14.61, 2.84, 17.38], [14.6, -4.99, 17.34], [11.64, -4.39, 17.37], [8.69, -3.79, 17.4], [5.67, -3.2, 17.34], [4.65, -8.25, 17.39], [19.56, -3.42, 17.26], [16.62, -2.8, 17.28], [13.67, -2.16, 17.41], [10.69, -1.56, 17.45], [7.67, -1.01, 17.46], [4.68, -0.43, 17.42], [3.65, -5.4, 17.45], [18.61, -0.58, 17.48], [15.66, 0.02, 17.44], [12.64, 0.64, 17.35], [2.67, -2.58, 17.34], [17.58, 2.24, 17.33], [12.95, -5.62, 18.62], [10.05, -4.92, 18.53], [7.0, -4.25, 18.61], [17.94, -3.88, 18.43], [14.98, -3.34, 18.5], [12.02, -2.62, 18.53], [9.03, -2.16, 18.51], [5.99, -1.6, 18.4], [4.98, -6.58, 18.49], [2.0, -6.07, 18.4], [16.96, -1.17, 18.32], [13.97, -0.44, 18.32], [10.95, 0.21, 18.43], [7.99, 0.69, 18.52], [8.03, -7.13, 18.57], [3.89, -3.72, 18.49], [0.98, -3.05, 18.32], [15.96, 1.76, 18.38], [12.97, 2.33, 18.62], [3.01, -0.92, 18.32], [3.0, -8.7, 18.33], [2.5, -2.37, 1.2], [4.01, -0.27, 1.3], [5.46, -6.6, 1.21], [6.97, -4.5, 1.23], [5.51, -2.41, 1.17], [7.02, -0.27, 1.23], [8.5, -6.57, 1.22], [9.95, -4.48, 1.25], [8.47, -2.41, 1.15], [9.97, -0.27, 1.19], [8.5, 1.88, 1.18], [12.97, -4.48, 1.27], [11.44, -2.4, 1.2], [12.91, -0.26, 1.26], [11.42, 1.86, 1.15], [15.92, -4.46, 1.27], [14.42, -2.37, 1.22], [15.89, -0.25, 1.34], [14.4, 1.86, 1.24], [18.85, -4.47, 1.26], [17.42, -2.34, 1.18], [18.94, -0.25, 1.26], [17.4, 1.84, 1.21], [0.97, -0.27, 1.3], [2.46, -6.59, 1.16], [4.0, -4.49, 1.24], [2.48, -0.28, 3.34], [6.97, -6.62, 3.32], [5.47, -4.51, 3.32], [6.98, -2.4, 3.29], [5.5, -0.29, 3.31], [9.99, -6.62, 3.31], [8.47, -4.5, 3.32], [9.96, -2.4, 3.31], [8.49, -0.29, 3.28], [9.98, 1.82, 3.31], [11.46, -4.5, 3.34], [12.95, -2.39, 3.34], [11.45, -0.29, 3.3], [12.92, 1.83, 3.33], [14.44, -4.49, 3.35], [15.94, -2.38, 3.34], [14.42, -0.28, 3.37], [15.92, 1.83, 3.34], [17.4, -4.49, 3.36], [18.89, -2.39, 3.33], [17.42, -0.28, 3.37], [1.0, -2.39, 3.33], [17.38, 3.94, 3.35], [3.95, -6.61, 3.31], [2.5, -4.5, 3.34], [3.99, -2.39, 3.31], [5.46, -6.63, 5.4], [6.97, -4.54, 5.44], [5.48, -2.43, 5.41], [7.0, -0.31, 5.37], [8.49, -6.64, 5.39], [9.97, -4.53, 5.44], [8.46, -2.43, 5.39], [9.99, -0.31, 5.37], [11.48, -6.64, 5.4], [12.96, -4.52, 5.47], [11.47, -2.42, 5.41], [12.93, -0.3, 5.45], [11.45, 1.82, 5.44], [15.92, -4.51, 5.48], [14.45, -2.4, 5.46], [15.94, -0.29, 5.47], [14.42, 1.82, 5.44], [18.88, -4.52, 5.46], [17.41, -2.4, 5.49], [18.9, -0.3, 5.48], [17.41, 1.81, 5.45], [0.98, -0.3, 5.43], [2.47, -6.63, 5.45], [3.97, -4.53, 5.47], [2.5, -2.42, 5.44], [3.98, -0.31, 5.38], [5.48, -4.54, 7.58], [6.96, -2.48, 7.48], [5.48, -0.36, 7.44], [10.02, -6.68, 7.47], [8.48, -4.58, 7.58], [9.98, -2.47, 7.44], [8.54, -0.35, 7.43], [9.98, 1.79, 7.52], [11.46, -4.56, 7.56], [12.97, -2.43, 7.51], [11.45, -0.32, 7.56], [12.9, 1.79, 7.52], [14.45, -4.54, 7.64], [15.92, -2.41, 7.59], [14.45, -0.28, 7.59], [15.92, 1.79, 7.54], [17.38, -4.56, 7.62], [18.87, -2.42, 7.57], [17.42, -0.28, 7.65], [1.02, -2.43, 7.54], [20.36, -4.57, 7.56], [3.96, -6.65, 7.49], [2.47, -4.51, 7.64], [3.98, -2.45, 7.54], [2.49, -0.33, 7.51], [6.97, -6.67, 7.41], [5.44, -2.41, 9.73], [7.08, -0.44, 9.28], [8.41, -6.77, 9.48], [9.98, -4.65, 9.6], [8.57, -2.43, 9.55], [10.01, -0.37, 9.58], [11.45, -6.77, 9.69], [12.92, -4.58, 9.55], [11.5, -2.48, 9.61], [12.95, -0.35, 9.55], [11.44, 1.72, 9.81], [15.87, -4.54, 9.72], [14.44, -2.4, 9.72], [15.97, -0.36, 9.63], [14.44, 1.71, 9.77], [18.83, -4.5, 9.6], [17.44, -2.44, 9.73], [18.93, -0.37, 9.72], [17.34, 1.86, 9.84], [1.0, -0.28, 9.5], [2.52, -6.7, 9.64], [3.99, -4.58, 9.56], [2.44, -2.35, 9.83], [3.93, -0.34, 9.49], [5.46, -6.65, 9.57], [7.0, -4.52, 9.61], [8.1, -7.16, 11.55], [5.01, -6.48, 11.46], [2.01, -5.81, 11.36], [12.92, -5.57, 11.21], [9.95, -4.94, 11.49], [7.04, -4.38, 11.49], [4.12, -3.68, 11.24], [18.89, 1.03, 11.18], [17.93, -3.93, 11.28], [14.96, -3.44, 11.37], [11.92, -2.77, 11.48], [8.93, -2.01, 11.46], [5.95, -1.15, 11.35], [3.02, -0.82, 11.28], [20.86, -4.48, 11.19], [16.87, -1.08, 11.29], [13.9, -0.6, 11.25], [10.91, 0.12, 11.29], [7.82, 0.7, 11.49], [15.87, 1.71, 11.26], [12.97, 2.4, 11.16], [6.41, 0.22, 12.91], [6.29, -7.59, 12.41], [3.32, -6.99, 12.37], [11.3, 1.77, 12.46], [11.3, -6.02, 12.42], [8.32, -5.4, 12.5], [5.34, -4.83, 12.47], [2.31, -4.24, 12.46], [16.27, 3.42, 12.4], [16.26, -4.45, 12.46], [13.26, -3.85, 12.42], [10.24, -3.2, 12.36], [7.24, -2.55, 12.2], [4.3, -2.02, 12.33], [1.37, -1.42, 12.28], [18.23, -2.22, 12.34], [15.21, -1.66, 12.35], [12.24, -1.05, 12.38], [9.26, -0.38, 12.49], [17.22, 0.56, 12.39], [14.27, 1.16, 12.43], [9.67, -6.54, 13.85], [6.66, -6.0, 13.74], [3.67, -5.37, 13.68], [14.6, -5.0, 13.68], [11.63, -4.38, 13.74], [8.65, -3.77, 13.75], [5.67, -3.13, 13.67], [2.68, -2.53, 13.61], [19.57, -3.35, 13.63], [16.59, -2.77, 13.65], [13.61, -2.18, 13.68], [10.63, -1.57, 13.71], [7.69, -1.01, 13.8], [4.66, -0.36, 13.78], [4.65, -8.2, 13.65], [18.58, -0.55, 13.64], [15.6, 0.02, 13.63], [12.63, 0.63, 13.65], [9.65, 1.26, 13.7], [17.59, 2.25, 13.6], [14.6, 2.82, 13.64], [8.04, 0.74, 15.02], [7.94, -7.08, 15.03], [4.98, -6.49, 14.93], [12.94, 2.32, 14.89], [12.98, -5.53, 14.91], [10.02, -4.93, 14.96], [6.99, -4.33, 14.94], [3.99, -3.7, 14.88], [3.02, -8.74, 14.81], [17.91, -3.95, 14.84], [14.93, -3.33, 14.89], [11.98, -2.71, 14.94], [8.96, -2.1, 14.93], [6.0, -1.54, 14.98], [3.03, -0.9, 14.86], [2.0, -5.91, 14.86], [16.94, -1.1, 14.85], [13.95, -0.5, 14.86], [10.99, 0.12, 14.9], [1.01, -3.08, 14.85], [15.9, 1.72, 14.86], [11.32, -6.03, 16.18], [8.31, -5.45, 16.21], [5.32, -4.88, 16.16], [16.26, -4.47, 16.1], [13.29, -3.84, 16.15], [10.32, -3.23, 16.17], [7.34, -2.67, 16.16], [4.32, -2.05, 16.12], [3.33, -7.06, 16.06], [18.25, -2.23, 16.05], [15.28, -1.63, 16.08], [12.3, -1.03, 16.12], [9.33, -0.45, 16.15], [6.34, 0.15, 16.18], [6.32, -7.64, 16.14], [2.34, -4.27, 16.1], [17.26, 0.57, 16.05], [14.29, 1.18, 16.08], [11.32, 1.79, 16.11], [1.34, -1.42, 16.05], [19.24, -5.06, 16.04], [5.96, 0.29, 10.9]]}, "run_times": ["search for forms and paths on the learned potential PET-MAD (304 atoms): 20,959 s on 16 vCPUs (AMD EPYC).", "r²SCAN relaxations of forms, paths and saddles in the DFT code, 13 runs (304 atoms): 16 to 189 s each on one H100.", "force constants on the learned potential PET-MAD, from which DFT's optimiser starts, 10 runs (304 atoms): 149 to 499 s each on 8 vCPUs (AMD EPYC, Intel Xeon).", "search for forms and paths on the learned potential PET-MAD, 11 runs (129 to 304 atoms): 4 to 780 s each on 8 vCPUs (AMD EPYC, Intel Xeon).", "r²SCAN single point, with a search for lower electronic states, in the DFT code, 13 runs (129 to 304 atoms): 34 to 107 s each on one H100.", "PBEsol stresses of the perfect crystal, for its lattice, in the DFT code (2 atoms): 5 s on 16 vCPUs (AMD EPYC).", "PBEsol single point, with a search for lower electronic states, in the DFT code, 4 runs (129 to 304 atoms): 21 to 43 s each on one H100.", "RPBE stresses of the perfect crystal, for its lattice, in the DFT code (2 atoms): 5 s on 16 vCPUs (AMD EPYC).", "RPBE single point, with a search for lower electronic states, in the DFT code, 4 runs (129 to 304 atoms): 27 to 48 s each on one H100.", "PBEsol single point, with a search for lower electronic states, in the DFT code, 2 runs (128 to 303 atoms): 22 to 40 s each on one H200.", "RPBE single point, with a search for lower electronic states, in the DFT code, 2 runs (128 to 303 atoms): 21 to 39 s each on one H200.", "r²SCAN relaxations of forms, paths and saddles in the DFT code, 2 runs (129 atoms): 376 to 406 s each on 8 vCPUs (AMD EPYC 9755).", "r²SCAN single point, with a search for lower electronic states, in the DFT code (128 atoms): 307 s on 16 vCPUs (AMD EPYC)."]}